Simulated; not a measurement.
{"formula": "Ba3As14", "space_group": "P2_1/c", "property": "point defect", "of": {"defect": "As vacancy", "site": ["As", "4e", 0.3438, 0.7183, 0.7202]}, "method": {"name": "HSE06 supercell at one k-point, with the atoms held where r²SCAN+rVV10 left them after a search in PBEsol, and corrected for its size", "program": "VASP 6.6.1, with our DFT code for the band gap and the permittivities, and pydefect 0.10.1 for the correction", "known_error": "This sort of defect wasn't checked systematically, but donors' levels deeper than 0.1 eV were 0.3 eV from measured ones on average, and anion vacancies' 0.5 eV; it binds localised holes less deeply than our study in r²SCAN, by up to 2 eV in the widest gaps."}, "notes": ["VASP then ran HSE06 on six of the defect's structures and on the perfect cell, with the atoms held. Those are the states that were stable in r²SCAN or might become so, and the hybrid hasn't tested any other charge. The valence-band top is the perfect cell's highest level, moved by r²SCAN's step from its k-point to the true top, and the gap of 1.8 eV is HSE06's by our DFT code.", "The remaining notes are on the crystal's structure and ground state.", "The gap in r²SCAN+rVV10 is typically 20 to 30% too narrow, by our tests."], "caution": "Some of these results are doubtful; see the notes after them.", "values": {"host_band_gap_eV": 1.76, "stable_charges": null, "transition_levels": [{"charges": "+1/0", "above_valence_band_eV": null, "below_conduction_band_eV": null}, {"charges": "0/-1", "above_valence_band_eV": null, "below_conduction_band_eV": null}, {"charges": "-1/-3", "above_valence_band_eV": null, "below_conduction_band_eV": null}]}, "structure": {"cell": {"a": 6.866, "b": 13.671, "c": 12.18, "beta": 124.09}, "sites": [["Ba", "2a", 0, 0, 0], ["Ba", "4e", 0.1816, 0.1565, 0.3742], ["As", "4e", 0.0409, 0.1437, 0.639], ["As", "4e", 0.2587, 0.2213, 0.1322], ["As", "4e", 0.2932, 0.5031, 0.1855], ["As", "4e", 0.3155, 0.079, 0.8724], ["As", "4e", 0.3438, 0.7183, 0.7202], ["As", "4e", 0.3539, 0.686, 0.5265], ["As", "4e", 0.3899, 0.5595, 0.8238]], "relaxed_in": "r²SCAN+rVV10", "starting_structure": "a measured one from the Crystallography Open Database"}, "ground_state": {"method": "r²SCAN+rVV10", "program": "our DFT code", "energy_above_hull_meV_per_atom": 0, "magnetic_order": "none"}, "notes_on_the_results": {"notes": ["Charges from +3 to −3 were calculated, in a supercell of 68 atoms whose images lie 12.2 Å apart. There, at one mean-value k-point, away from Γ, VASP relaxed 26 defect structures with PBEsol, and then, with r²SCAN+rVV10, the best at each charge that the defect held. A relaxation stops, often at its first step in the second functional, once it is predicted to gain under 4 meV more in the first or 8 meV in the second, and that gain is counted. One that runs out of steps may have up to 50 meV left. The size correction (after Kumagai and Oba) uses a static permittivity of 13.7 to 18.0 by axis. Of three sites it is on the one that is lowest at a charge of +1, by 0.06 and 0.24 eV in PBEsol. Its other charges were started only there, and on another site its levels may differ. Of the seven sites that As has, only three were calculated.", "As the Fermi level rises through the gap, the defect's charge seems to go from +1 to 0, then −1, then −3. (+1/0) isn't settled, and came out 0.64 eV above the valence-band top and 1.12 eV below the conduction-band bottom. (0/−1) isn't settled, and came out 0.91 eV above the valence-band top and 0.85 eV below the conduction-band bottom. (−1/−3) isn't settled: at a charge of −2, its hole might trap itself in so polar a crystal, and no distortion that would trap it was calculated. Whatever that state's energy, the charges −1 and −3 cross 1.61 eV above the valence-band top and 0.15 eV below the conduction-band bottom. The charge of −1 may not be stable at all, since the state at a charge of −2 may lie lower.", "Counting from the valence-band top, the study from r²SCAN+rVV10's energies, in the same gap, has (+1/0) unsettled at 0.45 eV; (0/−1) at 0.87 eV; (−1/−3) unsettled at 1.55 eV. That study's energy at a charge of 0 isn't plain r²SCAN's, whose self-interaction tends to spread a carrier. The trapped hole's energy is taken from its orbital, as calculated in the same structure without that carrier.", "At a charge of +1, one As atom nearby moves 2.4 Å, into the empty site (so that the vacancy is then on that atom's site), and then has 3 As at 2.47 to 2.54 Å. At a charge of 0, with one unpaired electron and 47% of the atoms' spin on one As, one As atom nearby moves 2.9 Å, into the empty site (so that the vacancy is then on that atom's site), and then has 2 As at 2.39 Å. At a charge of −1, one As atom nearby moves 2.6 Å, into the empty site (so that the vacancy is then on that atom's site), and then has 2 As at 2.42 Å. At a charge of −3, one As atom nearby moves 2.6 Å, into the empty site (so that the vacancy is then on that atom's site), and then has 2 As at 2.41 to 2.44 Å, and 5 atoms have between them formed 3 As–As bonds of 2.41 to 2.56 Å.", "With self-interaction taken out, the study in r²SCAN traps a hole 0.87 eV from the valence-band top, at a charge of 0. Methods can differ by half an eV or more on such a carrier, even on one structure.", "At a charge of +1, 0, −1 and −3 the vacancy has moved from the site that is named to a neighbouring one, which may be of another kind. Only the nearest neighbours are listed, so longer bonds may be left out."]}, "run_times": {"this_property": ["Our DFT code, r²SCAN single point (34 atoms, 12 k-points): 34 s on 4 vCPUs (AMD EPYC).", "Our DFT code, r²SCAN single point (34 atoms, 54 k-points): 30 s on 16 vCPUs (AMD EPYC).", "Our DFT code, r²SCAN single point with band energies, 3 runs (34 atoms, 12 k-points): from 56 s (bands at 49 k-points) to 66 s (bands at 55 k-points) on 16 vCPUs (AMD EPYC), summing to 3.1 min.", "Our DFT code, HSE06 single point with band energies (34 atoms, 6 k-points, bands at 6 k-points): 6.6 min on 32 vCPUs (AMD EPYC).", "Our DFT code, r²SCAN single point with band energies (34 atoms, 24 k-points, bands at 4 k-points): 23 s on 16 vCPUs (AMD EPYC).", "Our DFT code, r²SCAN DFPT Γ-point phonons, permittivity and Born charges with their ground state (34 atoms, 36 k-points, 60-point k-mesh for the density and further k-points of its own for the field's response): 13 min on 16 vCPUs (AMD EPYC).", "pydefect, finite-size charge corrections, 51 runs: 2 to 5 s each on 4 vCPUs (AMD EPYC), summing to 2.3 min.", "Its runs, timed or not, include those on the perfect crystal, and the semilocal search for the defect's structures."]}}